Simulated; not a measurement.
{"what": "The passage of one Cr atom through monolayer h-BN with no defect, at 4% biaxial tension.", "series": ["Metals through monolayer h-BN with no defect, at 4% biaxial tension (the metal changes)", "Cr through monolayer h-BN with no defect, under biaxial tension (the strain changes)"], "method": "Plane-wave PAW DFT in our DFT code, with a smooth cutoff about 510 eV, Gaussian smearing of 0.01 eV, a dipole correction and a search for lower electronic states at each minimum and top. Structures, and every value that names no other method, are from r²SCAN+rVV10 on Γ alone, at its own lattice constant. The values of HSE06+rVV10, rev-vdW-DF2, RPBE are single points at those structures, and not their own minima or saddles. HSE06's rVV10 has our DFT code's own fitted damping. RPBE has no dispersion. The periodic cell is neutral, with one guest, and the sheet free-standing, with no substrate, metal film or field. Energies are static, with no zero-point or thermal terms, and with collinear spin and no spin–orbit coupling.", "search": "The learned potential PET-MAD-S 1.6 proposed the structures: it dropped the atom on up to ten spots of each face (or of one, where they're alike) and put it at 16 random places in the sheet, all within 2.3 Å of the cell's middle, and relaxed 7 ways through, of which 2 had their minima relaxed in DFT. The minima and tops given here were then relaxed in r²SCAN+rVV10, with every atom free and the cell fixed, the tops by a climbing elastic band. The atom was also dropped on any of the usual sites that those lacked in r²SCAN+rVV10 itself. The path is the lowest over all those hops, which may be joined through copies by symmetry. Hops that looked far lower than the highest weren't climbed. No path was tried on which the atom stays behind in place of one of the sheet's, so a lower route may exist.", "lab_check": "The barriers are unchecked, as we found no measured one for a metal's passage through a known opening. Against related measurements, mostly on supported sheets or bulk crystals, r²SCAN+rVV10 missed two of our marks. Taking a top under the free atom's energy plus 0.3 eV as passable, it gave 4 of 5 reported outcomes (3 of them inferred with DFT's help), but not the only one that was blocked, Au at bilayer silica. For K on graphene it gave a binding 46% (0.46 eV) stronger, and a height just over 7% lower, than those on graphite, against marks of 25% and 7%. It met our marks on 6 bond lengths in graphene's holes (1.2% off on average; 4 are EXAFS fits of N-doped carbon powders) and on adatoms' sites and magnetism (5 of 6 right, but not Co's site).", "known_errors": "The search can miss a lower path or minimum. A second one, with other random starts and twice the effort, moved 5 of 58 random cases' barriers by over 0.1 eV: one down by 0.4 eV (53%), and four up by 8 to 14%. Another learned potential led DFT to a barrier over 0.1 eV lower in 2 of 27 (by 4 to 5%), and to such a deeper minimum in 1 of 28 (by 7% of its binding). Cells about twice as large moved 10 barriers by 0.05 eV on average (1.5% of their mean, but 45% of the smallest), and their binding energies by up to 7%, though the cases that depend most on the k-mesh weren't among them. In 4 cases VASP, on the same structures, differed by up to 0.02 eV in the barrier (at most 8%) and up to 0.13 eV in the binding energy (29% of that one).", "definitions": "A minimum counts if the guest has pulled none of the sheet's atoms from its place, or else only where no other was found. A landing is the lowest such one that an atom dropped from that side relaxed into, which can lie within the sheet, or at which the proposed paths stopped at over 0.5 Å from the middle on that side, if the way from there has the same top. A barrier is the path's top over that landing, so it leaves out the energy to get away again afterwards. The binding energy is the free atom's and the empty sheet's, less that of the deepest minimum that counts, which needn't lie on the path. A height is over the sheet's middle plane, as that lies about the atom. The solid metal is antiferromagnetic bcc Cr.", "empty_sheet": {"cell": "B36N36", "unstrained_lattice_constant_A": 2.499, "faces_are_alike": true, "widest_straight_channel_radius_to_the_nuclei_A": 1.5, "buckling_A": 0.0, "cell_moment_muB": {"r²SCAN+rVV10": 0.0, "HSE06+rVV10": 0.0, "rev-vdW-DF2": 0.0, "RPBE": 0.0}, "highest_filled_and_lowest_empty_level_from_the_upper_vacuum_eV": {"r²SCAN+rVV10": [-6.19, -1.14], "HSE06+rVV10": [-6.73, -1.08]}}, "free_atom_moment_muB": {"r²SCAN+rVV10": 6.0, "HSE06+rVV10": 6.0, "rev-vdW-DF2": 6.0, "RPBE": 6.0}, "outcome": "In r²SCAN+rVV10 the cell's moment is 6 μB at the upper landing and 4 at the top, so the barrier assumes that the spin changes freely on the way.", "energies": {"barrier_from_above_eV": {"r²SCAN+rVV10": 4.64, "HSE06+rVV10": 4.93, "rev-vdW-DF2": 4.48, "RPBE": 4.77}, "binding_energy_eV": {"r²SCAN+rVV10": 0.31, "HSE06+rVV10": 0.22, "rev-vdW-DF2": 0.29, "RPBE": -0.1}, "top_over_the_free_atom_eV": {"r²SCAN+rVV10": 4.33, "HSE06+rVV10": 4.72, "rev-vdW-DF2": 4.19, "RPBE": 4.87}, "deepest_minimum_over_the_solid_metal_eV": {"r²SCAN+rVV10": 3.44}, "top_over_the_solid_metal_eV": {"r²SCAN+rVV10": 8.08}}, "agreement": {"barrier_from_above": "The 4 functionals span 0.45 eV (10% of r²SCAN+rVV10's value), and agree on the sign.", "binding_energy": "The 4 functionals span 0.41 eV (132% of r²SCAN+rVV10's value), and differ in sign.", "top_over_the_free_atom": "The 4 functionals span 0.68 eV (16% of r²SCAN+rVV10's value), and agree on the sign."}, "rates": {"about": "log₁₀ of the passages a second of an atom at the upper landing, by Arrhenius's law with an assumed, and not calculated, attempt frequency of 10¹³ per second. It leaves out getting away on the far side, and the atom's leaving by easier ways.", "at_100_C": {"r²SCAN+rVV10": -49.7, "HSE06+rVV10": -53.6, "rev-vdW-DF2": -47.5, "RPBE": -51.4, "spread_in_decades": 6.1}, "at_400_C": {"r²SCAN+rVV10": -21.7, "HSE06+rVV10": -23.9, "rev-vdW-DF2": -20.5, "RPBE": -22.7, "spread_in_decades": 3.4}}, "landing_from_above": {"height_A": 2.5, "nearest_neighbours_A": {"N": [2.5]}, "guest_hirshfeld_moment_muB": 5.58, "guest_bader_charge_e": 0.13, "largest_move_of_a_sheet_atom_A": 0.01, "cell_moment_muB": {"r²SCAN+rVV10": 6.0, "HSE06+rVV10": 6.0, "rev-vdW-DF2": 6.0, "RPBE": 6.0}, "highest_filled_and_lowest_empty_level_from_the_upper_vacuum_eV": {"r²SCAN+rVV10": [-3.71, -1.67], "HSE06+rVV10": [-4.0, -1.7]}}, "top_of_the_path": {"height_A": -0.29, "nearest_neighbours_A": {"N": [1.83, 1.86, 1.97], "B": [2.15]}, "guest_hirshfeld_moment_muB": 3.16, "guest_bader_charge_e": 1.31, "sheet_bonds_opened": ["B–N from 1.50 to 3.26 Å", "B–N from 1.50 to 3.43 Å"], "largest_move_of_a_sheet_atom_A": 2.28, "cell_moment_muB": {"r²SCAN+rVV10": 4.0, "HSE06+rVV10": 4.0, "rev-vdW-DF2": 4.0, "RPBE": 4.0}, "highest_filled_and_lowest_empty_level_from_the_upper_vacuum_eV": {"r²SCAN+rVV10": [-4.46, -2.87], "HSE06+rVV10": [-5.45, -2.57]}, "energy_of_bending_the_sheet_alone_eV": 10.92}, "path": {"about": "From above to below, in r²SCAN+rVV10. Energies count from the landing from above, and the images' include the smearing's entropy.", "steps": [{"minimum_eV": 0.0, "height_A": 2.5, "nearest_neighbours_A": {"N": [2.5]}}, {"hop": "climbed", "top_eV": 4.04, "images_height_A": [2.5, 2.46, 2.1, 1.61, 1.25, 1.1], "images_eV": [0.0, 0.02, 0.28, 2.72, 4.04, 3.84], "images_cell_moment_muB": [6.0, 6.0, 6.0, 4.0, 4.0, 4.0]}, {"minimum_eV": 3.84, "height_A": 1.1, "nearest_neighbours_A": {"N": [1.89, 1.89], "B": [2.03]}}, {"hop": "climbed", "top_eV": 4.17, "images_height_A": [1.1, 1.04, 0.91, 0.74, 0.63], "images_eV": [3.84, 3.88, 4.07, 4.17, 4.07], "images_cell_moment_muB": [4.0, 4.0, 4.0, 4.0, 4.0]}, {"minimum_eV": 4.07, "height_A": 0.63, "nearest_neighbours_A": {"N": [1.84, 1.84, 1.99], "B": [1.99]}}, {"hop": "climbed", "top_eV": 4.64, "images_height_A": [0.63, 0.38, -0.29, -1.11, -1.35, -1.66, -2.08, -2.52, -2.5], "images_eV": [4.07, 4.27, 4.64, 4.4, 4.19, 3.62, 0.51, 0.01, 0.0], "images_cell_moment_muB": [4.0, 4.0, 4.0, 4.0, 4.0, 4.0, 6.0, 6.0, 6.0]}, {"minimum_eV": 0.0, "height_A": -2.5, "nearest_neighbours_A": {"N": [2.5]}}], "higher_paths_tops_eV": [5.53]}, "structures": {"about": "Cartesian positions in Å, from r²SCAN+rVV10, of the guest and of 24 of the sheet's atoms about its way.", "cell": [[15.596, 0.0, 0.0], [-7.798, 13.507, 0.0], [0.0, 0.0, 14.0]], "empty": ["B 0.00 1.50 0.00", "N 1.30 0.75 0.00", "B -1.30 3.75 0.00", "N 0.00 3.00 0.00", "B 2.60 -3.00 0.00", "B 1.30 -0.75 0.00", "N 2.60 -1.50 0.00", "B 2.60 1.50 0.00", "N 3.90 0.75 0.00", "B 1.30 3.75 0.00", "N 2.60 3.00 0.00", "B 3.90 -0.75 0.00", "N -3.90 0.75 0.00", "B -2.60 -3.00 0.00", "N -1.30 -3.75 0.00", "B -3.90 -0.75 0.00", "N -2.60 -1.50 0.00", "B -2.60 1.50 0.00", "N -1.30 0.75 0.00", "N -2.60 3.00 0.00", "B 0.00 -3.00 0.00", "N 1.30 -3.75 0.00", "B -1.30 -0.75 0.00", "N 0.00 -1.50 0.00"], "landing_from_above": ["Cr -1.25 0.75 2.50", "B 0.01 1.51 0.01", "N 1.30 0.75 0.00", "B -1.30 3.76 0.00", "N 0.00 3.00 0.00", "B 2.60 -3.00 0.00", "B 1.30 -0.75 0.00", "N 2.60 -1.50 0.00", "B 2.60 1.50 0.00", "N 3.90 0.75 0.00", "B 1.30 3.75 0.00", "N 2.60 3.00 0.00", "B 3.90 -0.75 0.00", "N -3.90 0.75 0.00", "B -2.60 -3.01 0.00", "N -1.30 -3.75 0.00", "B -3.90 -0.75 0.00", "N -2.60 -1.50 0.00", "B -2.61 1.51 0.01", "N -1.30 0.75 0.01", "N -2.60 3.00 0.00", "B 0.00 -3.01 0.00", "N 1.30 -3.75 0.00", "B -1.30 -0.76 0.01", "N 0.00 -1.50 0.00"], "top_of_the_path": ["Cr 0.05 1.38 0.09", "B 1.00 0.94 1.97", "N 1.70 0.56 0.78", "B -1.35 3.84 -0.11", "N -0.04 3.23 -0.10", "B 2.62 -3.04 -0.04", "B 1.40 -0.88 0.25", "N 2.65 -1.56 0.01", "B 2.78 1.50 0.25", "N 3.99 0.74 0.00", "B 1.27 3.83 0.01", "N 2.61 2.99 0.12", "B 3.95 -0.77 0.00", "N -4.02 0.75 -0.09", "B -2.64 -3.01 -0.02", "N -1.31 -3.74 -0.02", "B -3.97 -0.75 -0.06", "N -2.68 -1.54 -0.04", "B -2.75 1.50 -0.17", "N -1.59 0.66 -0.26", "N -2.66 3.03 -0.14", "B -0.01 -2.99 0.01", "N 1.29 -3.75 -0.02", "B -1.43 -0.76 -0.06", "N 0.01 -1.47 0.09"]}, "run_times": ["relaxation with r²SCAN+rVV10 in our DFT code (2 atoms): 4 s on 8 vCPUs (AMD EPYC).", "starting structures, relaxed by the learned potential PET-MAD-S 1.6 (72 atoms): 56 s on 4 vCPUs (AMD EPYC).", "r²SCAN+rVV10 relaxations in our DFT code, with searches for lower electronic states, 10 runs (72 to 73 atoms): 21 to 216 s each on 16 vCPUs (AMD EPYC).", "a search for resting places and paths, by the learned potential PET-MAD-S 1.6 (73 atoms): 774 s on 8 vCPUs (AMD EPYC).", "r²SCAN+rVV10 climbing elastic band in our DFT code, with a search for lower electronic states at its top, 4 runs (73 atoms): 392 to 818 s each on 16 vCPUs (AMD EPYC).", "single points in our DFT code, with searches for lower electronic states, by r²SCAN+rVV10, rev-vdW-DF2, RPBE, 4 runs (1 to 73 atoms): 37 to 114 s each on 16 vCPUs (AMD EPYC).", "HSE06+rVV10 single point in our DFT code, started from r²SCAN+rVV10's, with searches for lower electronic states, 3 runs (72 to 73 atoms): 23 to 28 s each on one H200.", "single points in our DFT code, with searches for lower electronic states, by r²SCAN+rVV10 (72 atoms): 66 s on 16 vCPUs (AMD EPYC).", "HSE06+rVV10 single point in our DFT code, started from r²SCAN+rVV10's, with searches for lower electronic states (1 atoms): 13 s on one H100.", "r²SCAN+rVV10 relaxation of the solid metal in our DFT code (2 atoms): 12 s on 8 vCPUs (AMD EPYC)."]}